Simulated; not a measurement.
{"formula": "K2BaBe2H8", "space_group": "R-3m", "property": "effective masses", "method": {"name": "r²SCAN without spin–orbit coupling or phonons, as the bare bands' conductivity masses, averaged over each edge's carriers at 300 K", "program": "The DFT code and BoltzTraP2 26.3.1", "known_error": "We have no test on bands as narrow as its holes', whose masses depend strongly on the functional, and whose real carriers often hop as small polarons, while in our tests the electrons' masses of 12 semiconductors were 8% off HSE06's."}, "notes": ["A carrier's mass is the harmonic mean over directions.", "The distance to the next band is the least at one k-point, among the states within 0.1 eV of the edge.", "Coordinates of k are in the reciprocal axes of the conventional cell.", "The remaining notes are on the crystal's structure and ground state.", "The gap in r²SCAN is typically 20 to 30% too narrow, by our tests."], "structure": {"cell": {"a": 5.239, "c": 21.865}, "sites": [["K", "6c", 0, 0, 0.2042], ["Ba", "3a", 0, 0, 0], ["Be", "6c", 0, 0, 0.4082], ["H", "6c", 0, 0, 0.3407], ["H", "18h", 0.1509, 0.8491, 0.5702]], "relaxed_in": "r²SCAN", "starting_structure": "a calculated one, made by putting other elements into a structure from the Materials Project or the Crystallography Open Database and relaxing it with the learned potential PET-OMat"}, "values": {"electron_mass_mₑ": 0.64, "electron_masses_by_direction_mₑ": {"in the ab plane": 0.84, "along c": 0.44}, "electron_density_of_states_mass_mₑ": 1.4, "effective_density_of_conduction_states_at_300_K_per_cm3": 4.3e+19, "conduction_bottom_at": "zone-boundary point k = (0, 0.5, 1)", "distance_to_the_next_conduction_band_eV": 1.37, "hole_mass_mₑ": 3.1, "hole_masses_by_direction_mₑ": {"in the ab plane": 5.3, "along c": 1.7}, "hole_density_of_states_mass_mₑ": 4.9, "effective_density_of_valence_states_at_300_K_per_cm3": 2.7e+20, "valence_top_at": "Γ", "distance_to_the_next_valence_band_eV": 0.27}, "ground_state": {"method": "r²SCAN", "program": "dft", "energy_above_hull_meV_per_atom": 13, "magnetic_order": "none"}, "run_times": {"this_property": ["r²SCAN single point with band energies, 2 runs (13 atoms, 108 k-points): 5 s (bands at 40 k-points) and 5 s (bands at 5 k-points) on 4 vCPUs (AMD EPYC).", "r²SCAN single point with band energies, 4 runs (13 atoms, 108 k-points): from 6 s (bands at 263 k-points) to 7 s (bands at 320 k-points) on 16 vCPUs (AMD EPYC), summing to 26 s.", "BoltzTraP2, band interpolation and Boltzmann transport (13 atoms, 5 bands, 523 irreducible k-points): 26 s on 4 vCPUs (AMD EPYC).", "Together these used 9.3 vCPU-minutes."]}}